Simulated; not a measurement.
{"formula": "WTe2", "space_group": "R3m", "property": "band gap", "method": {"name": "HSE06, without phonons or spin–orbit coupling, but for the values that name the coupling", "program": "dft", "known_error": "In our tests on 150 semiconductors to which it gave 1 to 4 eV, HSE06 missed the measured gap by 0.3 eV on average, and was up to about 1 eV too narrow in ionic ones."}, "notes": ["HSE06's band edges were sought on its k-mesh, at points where the ground state's bands lie at or near their edges, and where its own levels pointed to a narrower gap. So a place that symmetry doesn't fix is usually taken from those bands, and is only rough.", "The change that spin–orbit coupling makes to the gap is from HSE06 made self-consistent with it.", "In our tests on 16 gaps under 4 eV, HSE06 with the coupling was 0.2 eV narrower than measured on average, and it can be 1 eV narrower in an ionic crystal.", "Coordinates of k are in the reciprocal axes of the conventional cell."], "caution": "The crystal's structure or ground state is in some doubt; see the notes after the results.", "values": {"band_gap_eV": 1.38, "gap_type": "indirect", "valence_top_at": "zone-boundary point k = (0, 0, 1.5)", "conduction_bottom_at": "near k = (0.2, 0.2, 0)", "least_direct_gap_eV": 1.46, "least_direct_gap_at": "near k = (0.33, 0.33, 0.5)", "band_gap_with_spin_orbit_eV": 0.96, "least_direct_gap_with_spin_orbit_eV": 1.06}, "measured": ["Measured on WTe2 (1T' monolayer, Pmn21): band gap 0.06 eV (monolayer, film, ARPES).", "Measured on Te2W (6-layer polytype, Pmn21): band gap 0.03 eV (film, doped, 2 layers, 10 K, ARPES).", "Measured on Te2W (Pmn21): band gap 0.07 eV (nanostructure, 1 layer, micro-focus laser ARPES at 30-40 K)."], "structure": {"cell": {"a": 3.543, "c": 21.452}, "sites": [["W", "3a", 0, 0, 0], ["Te", "3a", 0, 0, 0.2496], ["Te", "3a", 0, 0, 0.4172]], "relaxed_in": "r²SCAN+rVV10", "starting_structure": "a calculated one from the Open Quantum Materials Database"}, "ground_state": {"method": "r²SCAN+rVV10", "program": "dft", "energy_above_hull_meV_per_atom": 35, "band_gap_eV": 1.06, "band_gap_with_spin_orbit_eV": 0.78, "magnetic_order": "none"}, "notes_on_the_results": {"notes": ["The remaining notes are on the crystal's structure and ground state.", "The crystal lies 35 meV per atom above another structure of this formula, one from the Materials Project in space group Pmn2_1."]}, "run_times": {"this_property": ["HSE06 single point with band energies, 2 runs (3 atoms, bands at 4 k-points): 8 s (49 k-points) and 19 s (256 k-points) on 16 vCPUs (AMD EPYC).", "HSE06+SOC single point with band energies (3 atoms, 49 k-points, bands at 4 k-points): 38 s on 16 vCPUs (AMD EPYC).", "Together these used 17 vCPU-minutes."]}}